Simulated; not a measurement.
{"formula": "Ba3PbTe4", "space_group": "Pmmm", "property": "band gap", "method": {"name": "HSE06, without phonons or spin–orbit coupling, but for the values that name the coupling", "program": "dft", "known_error": "In our tests on 56 compounds of Tl, Pb or Bi, HSE06 without spin–orbit coupling missed the measured gap by 0.5 eV on average, and was usually too wide."}, "notes": ["The change that spin–orbit coupling makes to the gap is from HSE06 made self-consistent with it.", "In our tests on 16 gaps under 4 eV, HSE06 with the coupling was 0.2 eV narrower than measured on average, and it can be 1 eV narrower in an ionic crystal.", "Coordinates of k are in the reciprocal axes of the conventional cell."], "values": {"band_gap_eV": 2.18, "gap_type": "indirect, but nearly direct", "valence_top_at": "Γ", "conduction_bottom_at": "zone-boundary point k = (0.5, 0.5, 0)", "least_direct_gap_eV": 2.2, "least_direct_gap_at": "zone-boundary point k = (0.5, 0.5, 0)", "band_gap_with_spin_orbit_eV": 1.61, "gap_type_with_spin_orbit": "indirect", "least_direct_gap_with_spin_orbit_eV": 1.81}, "structure": {"cell": {"a": 4.871, "b": 6.901, "c": 9.76}, "sites": [["Ba", "1a", 0, 0, 0], ["Ba", "2t", 0.5, 0.5, 0.2542], ["Pb", "1c", 0, 0, 0.5], ["Te", "1e", 0, 0.5, 0], ["Te", "1g", 0, 0.5, 0.5], ["Te", "2s", 0.5, 0, 0.2633]], "relaxed_in": "r²SCAN+rVV10", "starting_structure": "a calculated one, made by putting other elements into a structure from the Materials Project or the Crystallography Open Database and relaxing it with the learned potential PET-OMat"}, "ground_state": {"method": "r²SCAN+rVV10", "program": "dft", "energy_above_hull_meV_per_atom": 29, "band_gap_eV": 1.86, "band_gap_with_spin_orbit_eV": 1.31, "magnetic_order": "none"}, "run_times": {"this_property": ["HSE06 single point (8 atoms, 32 k-points): 13 s on 16 vCPUs (AMD EPYC).", "HSE06 single point with band energies (8 atoms, 18 k-points, bands at 2 k-points): 10 s on 16 vCPUs (AMD EPYC).", "HSE06+SOC single point with band energies (8 atoms, 18 k-points, bands at 2 k-points): 1.9 min on 16 vCPUs (Intel Xeon Platinum 8488C).", "Together these used 36 vCPU-minutes."]}}